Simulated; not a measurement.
{"formula": "W2MoSe2S4", "space_group": "P3m1", "property": "Pockels effect", "method": {"name": "r²SCAN perturbation theory for χ⁽²⁾, the Raman tensors and the Born charges, and r²SCAN+rVV10 finite displacements for the vibrations at Γ, in a clamped cell at 0 K and at low optical frequency", "program": "The DFT code, with our own scripts for combining those by Veithen, Gonze and Ghosez's formula", "known_error": "In our tests on three crystals whose gaps in r²SCAN are under 1.5 eV, CdSe's r was 0.9 times the measured one, GaAs's 1.4 times, and CuCl's had the wrong sign."}, "notes": ["r is in Voigt's notation, with x along a and z along c. Symmetry gives the entries that aren't listed, and all change sign in the inverted crystal.", "Each largest value is over all polarisations of the light and directions of the field. The field's sense, which isn't given, is the one that makes r positive, and its parts' signs follow that.", "A field E changes the refractive index n by −n³rE/2.", "The values leave out spin–orbit coupling."], "caution": "The crystal's structure or ground state is in some doubt; see the notes after the results.", "structure": {"cell": {"a": 3.21, "c": 19.653}, "sites": [["W", "1a", 0, 0, 0], ["W", "1b", "1/3", "2/3", 0.3163], ["Mo", "1a", 0, 0, 0.6433], ["Se", "1b", "1/3", "2/3", 0.5572], ["Se", "1b", "1/3", "2/3", 0.7293], ["S", "1a", 0, 0, 0.2375], ["S", "1a", 0, 0, 0.3951], ["S", "1b", "1/3", "2/3", 0.0788], ["S", "1b", "1/3", "2/3", 0.9212]], "relaxed_in": "r²SCAN+rVV10", "starting_structure": "a calculated one from the Alexandria database"}, "values": {"largest_r_pm_per_V": 0.69, "largest_n3r_pm_per_V": 7.92, "largest_n3r_over_the_permittivity_along_the_field_pm_per_V": 1.55, "of_the_largest_r": {"light_polarised": "along c", "field": "along c", "electrons_part_pm_per_V": 0.69, "ions_part_pm_per_V": 0.0, "clamped_permittivity_along_the_field": 5.12, "vibrations_that_give_most": [{"frequency_cm-1": 422, "part_pm_per_V": -0.02, "kinetic_energy": "100% on S"}, {"frequency_cm-1": 33, "part_pm_per_V": 0.01, "kinetic_energy": "37% on W, 31% on Se, 19% on Mo and 12% on S"}]}, "r_pm_per_V": {"r33": 0.69, "r51": -0.17, "r13": -0.05, "r22": -0.02}, "electrons_parts_pm_per_V": {"r33": 0.69, "r51": -0.12, "r13": -0.05, "r22": -0.06}, "ions_parts_pm_per_V": {"r33": 0.0, "r51": -0.04, "r13": 0.0, "r22": 0.04}, "refractive_indices_for_light_polarised": {"across c": 3.716, "along c": 2.259}}, "ground_state": {"method": "r²SCAN+rVV10", "program": "dft", "energy_above_hull_meV_per_atom": 20, "magnetic_order": "none"}, "notes_on_the_results": {"notes": ["The electrons' response keeps r²SCAN's own gap, which is about 1.3 eV on its k-mesh, though a mesh can miss the band edges. The cell is clamped, as above its acoustic resonances, so the part that a piezoelectric strain adds is left out.", "The product n³r is largest for about the same light and field as r.", "The ratio of n³r to the clamped permittivity along the field is largest for about the same light and field as r.", "The remaining notes are on the crystal's structure and ground state.", "In a separate calculation of its elastic constants at 0 K, a strain lowered the structure's energy, so it came out mechanically unstable. These values are for it undistorted.", "At its size, the gap in r²SCAN+rVV10 is typically 20 to 40% too narrow, by our tests, and can be under half the real one."]}, "run_times": {"this_property": ["r²SCAN DFPT Raman tensors and χ⁽²⁾ with their ground state (9 atoms, 98 k-points, 507-point k-mesh for the density and further k-points of its own for the field's response): 3.5 min on 16 vCPUs (Intel Xeon).", "r²SCAN+rVV10 finite-difference Γ-point phonons with their ground state (9 atoms, 200 k-points): 2.7 min on 16 vCPUs (Intel Xeon).", "r²SCAN DFPT permittivity and Born charges with their ground state (9 atoms, 200 k-points, further k-points of its own for the field's response): 23 s on 16 vCPUs (Intel Xeon).", "Together these used 1.7 vCPU-hours."]}}